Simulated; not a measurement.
{"formula": "Y3ScC2S2", "space_group": "P3m1", "property": "relaxed structure and formation energy", "method": {"name": "r²SCAN", "program": "dft", "known_error": "On compounds other than oxides and halides in our tests, it missed measured formation enthalpies by 0.06 eV per atom and volumes by 1.6% on average. Its competing phases and elements may have used any of our builds. Put on one zero, their energies agreed within 0.13 meV per atom in nine of ten, but about one magnetic run in fifty ended in another state."}, "notes": ["A learned potential took the relaxation's first steps, and DFT finished it. No distortion of lower symmetry was looked for, except any that an order of spins or orbitals brings, so the crystal may be unstable against one.", "The hull is built from a list of measured and predicted phases of these elements, in the same method. Most of those were relaxed by a learned potential and then loosely by DFT, which in a few left the potential's cell as it was.", "In our tests the cohesive energies of 22 transition metals missed by 0.4 eV per atom on average, and a compound carries its elements' errors in proportion.", "A label such as Y1 counts that element's sites, in the structure's order.", "Our list of phases has no other structure of this formula, so none was compared."], "caution": "Some of these results are doubtful; see the notes after them.", "values": {"formation_energy_eV_per_atom": -1.494, "energy_above_hull_meV_per_atom": 49, "cohesive_energy_eV_per_atom": 6.18, "band_gap_eV": 0.26, "gap_is_direct": false, "least_direct_gap_eV": 0.61, "density_g_per_cm3": 4.55, "volume_Å3_per_atom": 18.24, "magnetic_order": "none", "dimensions_of_bonding": 3, "is_polar": true, "nearest_neighbours_Å": {"Sc–C": 2.43, "Y–C": 2.49, "Sc–S": 2.71, "Y–S": 2.83}, "neighbours": {"Y1": "3 C at 2.49 Å, 3 S at 2.84 Å, 3 Sc at 3.30 Å and 6 Y at 3.65 Å [YC₃S₃ octahedron, angles 80 to 94°]", "Y2": "3 C at 2.50 Å, 3 S at 2.83 Å and 9 Y (3 at 3.43 and 6 at 3.65 Å) [YC₃S₃ octahedron, angles 80 to 94°]", "Y3": "3 C at 2.50 Å, 3 S at 2.84 Å, 9 Y (3 at 3.43 and 6 at 3.65 Å) and 1 Sc at 3.62 Å [YC₃S₃ octahedron, angles 80 to 94°]", "Sc": "3 C at 2.43 Å, 3 S at 2.71 Å, 4 Y (3 at 3.30 and 1 at 3.62 Å) and 6 Sc at 3.65 Å [ScC₃S₃ octahedron, angles 85 to 97°]", "C1": "6 Y at 2.50 Å", "C2": "3 Sc at 2.43 Å and 3 Y at 2.49 Å", "S1": "3 Sc at 2.71 Å and 3 Y at 2.84 Å", "S2": "6 Y (3 at 2.83 and 3 at 2.84 Å)"}, "lowest_mixture_of_other_formulas": [{"formula": "Y2CS", "space_group": "R-3m", "share_of_atoms": 0.75, "formation_energy_eV_per_atom": -1.54, "structure_is_from": "Alexandria"}, {"formula": "Sc2CS", "space_group": "R-3m", "share_of_atoms": 0.25, "formation_energy_eV_per_atom": -1.551, "structure_is_from": "Alexandria"}], "energy_above_that_mixture_meV_per_atom": 49}, "structure": {"cell": {"a": 3.648, "c": 12.659}, "sites": [["Y", "1a", 0, 0, 0], ["Y", "1a", 0, 0, 0.2998], ["Y", "1b", "1/3", "2/3", 0.5133], ["Sc", "1b", "1/3", "2/3", 0.7992], ["C", "1c", "2/3", "1/3", 0.4068], ["C", "1c", "2/3", "1/3", 0.8945], ["S", "1a", 0, 0, 0.6643], ["S", "1b", "1/3", "2/3", 0.1502]], "relaxed_in": "r²SCAN", "before_relaxation": {"source": "a calculated one from the Open Quantum Materials Database", "space_group": "P3m1", "cell": {"a": 3.652, "c": 12.677}, "sites": [["Y", "1a", 0, 0, 0], ["Y", "1a", 0, 0, 0.2991], ["Y", "1b", "1/3", "2/3", 0.5131], ["Sc", "1b", "1/3", "2/3", 0.799], ["C", "1c", "2/3", "1/3", 0.4063], ["C", "1c", "2/3", "1/3", 0.8943], ["S", "1a", 0, 0, 0.6645], ["S", "1b", "1/3", "2/3", 0.1498]]}}, "notes_on_the_results": {"notes": ["With a gap as narrow as this crystal's, r²SCAN can put the wrong valley lowest, as it does in Ge.", "Through its 3 C and 3 S, Y1 shares a face with 1 Y, edges with 6 Y and 3 Sc, and corners with 6 Y (Y–S–Y 136°) and 3 Sc. Through its 3 C and 3 S, Y2 shares a face with 1 Y, edges with 9 Y, and corners with 9 Y (Y–C/S–Y 136 to 180°). Through its 3 C and 3 S, Y3 shares a face with 1 Sc, edges with 9 Y, and corners with 3 Y (Y–C–Y 180°) and 6 Sc. Through its 3 C and 3 S, Sc shares a face with 1 Y, edges with 3 Y and 6 Sc, and corners with 9 Y.", "The formation energy is relative to hcp Y (ferromagnetic in r²SCAN, unlike the real metal; the moments lower that metal by about 40 meV per Y atom), hcp Sc (ferromagnetic in r²SCAN, unlike the real metal; the moments lower that metal by about 40 meV per Sc atom), graphite and orthorhombic S₈.", "No moments survive from a start with parallel spins.", "The band gap is indirect, from Γ to M. The least direct gap lies at M.", "In r²SCAN, a gap as narrow as this crystal's is often half the real one, or less."]}, "run_times": {"relaxation_and_ground_state": ["The learned potential PET-MAD, first guess at the structure, which DFT may not use (8 atoms): 12 s on 4 vCPUs (AMD EPYC).", "r²SCAN single point, 5 runs (8 atoms): from 7 s (98 k-points, light settings) to 13 s (400 k-points) on 4 vCPUs (AMD EPYC), summing to 52 s.", "r²SCAN relaxation (8 atoms, 144 k-points, 6 steps): 15 s on 4 vCPUs (AMD EPYC).", "r²SCAN single point with band energies, 2 runs (8 atoms, 225 k-points): 9 s (bands at 8 k-points) and 20 s (bands at 115 k-points) on 4 vCPUs (AMD EPYC).", "Together these used 7.2 vCPU-minutes."]}}